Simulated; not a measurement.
{"title": "The residual resistivity of TiSi2 (C54) with Ni on sites of Ti, 2.9 for each 100 of all its sites, which is 9% of its Ti sites", "composition, at.%": {"Ti": 30.5, "Si": 66.7, "Ni": 2.9}, "the perfect crystal": "TiSi2 (C54), Fddd (70)", "series": ["The residual resistivity of TiSi2 (C54) with Ni on sites of Ti", "The residual resistivity of TiSi2 (C54) with defects, about 3 for each 100 of all the crystal's sites", "The residual resistivity of silicides with Ni on sites of the other element, about 3 for each 100 of all the crystal's sites"], "method": "The Kubo–Greenwood formula, summed by our own script on the levels and velocities of plane-wave PAW DFT in VASP 6.6.1, in r²SCAN, PBEsol and LDA, all on structures that PBEsol relaxed at 400 eV on 2×2×2 k-points. Each method has one self-consistent run on each cell, on 8 other inequivalent k-points, at 400 eV, with a Gaussian smearing of 0.1 eV and the PBE PAW datasets Si, Ti_pv and Ni. These cells have no spin, since PBEsol, begun with parallel moments, had kept none over 0.15 μB by the end of its relaxation, though its iterations can lose weak ones. A periodic cell conducts perfectly by itself, so each one's conductivity, as a mean over directions, was summed with an added scattering rate η of 0.1 to 0.5 eV (a Lorentzian's half width), and fitted to 1/(ρ + aη) + cη. The result is the cells' mean ρ, and the extrapolation is our own. The atoms are at rest, so it leaves out phonons, as well as grain boundaries, surfaces, spin–orbit coupling and localisation beyond the cell.", "structures found by": "Three supercells of different shapes each had 70 Ti and 140 Si sites. In each, 6 random Ti atoms were replaced by Ni. Each cell was shaken and relaxed on the learned potential PET-MAD, and PBEsol then relaxed its atoms and its cell. The disorder is frozen in, and wasn't annealed. We didn't calculate whether the crystal would hold so much, or would hold it in this form, so a real film may instead have other defects, clusters or a second phase.", "our tests": "We compared about 680 of our results with about 3 defects for each 100 sites, in PBEsol, with the dilute limit by another method and program, which they needn't match exactly. In hosts with ample carriers, about 530 defects with no spin gave a median of 0.99 times that limit, with four fifths between 0.78 and 1.22 times, and all between 0.3 and 2.5. Another 70 weak scatterers, whose limit is under 5 µΩ·cm, gave 0.8 to 2.3 times, and 34 that were run with spin 0.2 to 1.9. In semimetals and other hosts with few carriers, 46 gave 0.1 to 3.3 times. That leaves out the cases that we call unresolved and ten whose guests lay in another place, and no larger amount was compared. The functionals share these errors, so their spread is no bound on them.", "lab check": "This method narrowly passed its lab check on crystals. r²SCAN (or PBEsol, for three with moments) was off by a factor of 1.32 on average, where our limit for passing is 1.35, against the measured residual resistivities of 21 crystals with 2 to 26% of vacancies or solutes. It gave 0.6 to 1.3 times the measured value, but 3.5 times for one nitride whose perfect crystal is unstable. It put in the right order all ten pairs that differ only in amount, and whose measured values differ by over 20%. None had interstitials or exchanged atoms, and none was of NiAl, TiN, Ru, Mo, Rh or Ir.", "results": {"r²SCAN": {"the residual resistivity, in µΩ·cm": 111, "the same from each cell alone, µΩ·cm": [113, 110, 109], "the same from η of 0.2 to 0.6 eV, µΩ·cm": 115, "the same for the perfect crystal, which should give zero, µΩ·cm": 1.1, "states at the Fermi level, per eV and atom": 0.33, "the perfect crystal's states there": 0.36}, "PBEsol": {"the residual resistivity, in µΩ·cm": 113, "the same from each cell alone, µΩ·cm": [116, 112, 110], "the same from η of 0.2 to 0.6 eV, µΩ·cm": 117, "the same for the perfect crystal, which should give zero, µΩ·cm": 1.4, "states at the Fermi level, per eV and atom": 0.37, "the perfect crystal's states there": 0.39}, "LDA": {"the residual resistivity, in µΩ·cm": 114, "the same from each cell alone, µΩ·cm": [117, 113, 110], "the same from η of 0.2 to 0.6 eV, µΩ·cm": 117, "the same for the perfect crystal, which should give zero, µΩ·cm": 1.4, "states at the Fermi level, per eV and atom": 0.37, "the perfect crystal's states there": 0.4}}, "the methods' range, as % of their mean": 3, "the resistivity over the number of defects for each 100 of all the sites, µΩ·cm": {"r²SCAN": 39, "PBEsol": 40, "LDA": 40}, "each element's rough share of the states at the Fermi level within the atoms' spheres, in r²SCAN, %": {"Ti": 73, "Si": 19, "Ni": 8}, "the relaxed cells, in PBEsol": {"density, g/cm³": 4.26, "the perfect crystal's density, g/cm³": 4.18, "swelling over the perfect crystal with as many sites, % by volume (unsure by 0.5 points or more)": -0.9, "the largest principal strain of any cell against the perfect crystal, at equal volumes, % (unsure by up to 2 points)": 0.5, "rms move of the atoms from their sites, Å": 0.05, "shortest and typical distance from an atom of the first element to the nearest of the second, Å": {"Ni–Ni": [3.32, 4.6], "Ni–Ti": [3.01, 3.11], "Ni–Si": [2.37, 2.43], "Ti–Ti": [3.09, 3.15], "Ti–Si": [2.48, 2.52], "Si–Si": [2.44, 2.5]}}, "the first cell": {"vectors, Å": [[-4.727, -12.224, 4.252], [4.725, 4.077, 12.761], [-11.825, 8.154, 4.259]], "atoms, Å": [["Si", -15.33, -3.38, 10.57], ["Si", -3.53, -8.87, 6.38], ["Si", -14.18, -2.76, 12.75], ["Si", -2.33, -5.42, 8.55], ["Si", -3.53, -3.39, 6.4], ["Si", -3.52, -0.71, 6.36], ["Si", -2.37, -2.76, 8.52], ["Si", -2.37, 2.74, 8.51], ["Si", -1.19, 0.71, 6.37], ["Si", -1.18, 3.36, 6.38], ["Si", -0.01, 1.34, 8.5], ["Si", -4.73, -5.42, 12.77], ["Si", -3.56, -7.47, 10.61], ["Si", -3.57, -4.74, 10.67], ["Si", -2.35, -6.82, 12.74], ["Si", -2.37, -1.33, 12.76], ["Si", -1.2, -3.34, 10.64], ["Si", -1.2, -0.69, 10.63], ["Si", 0.0, -2.78, 12.76], ["Si", 0.03, 2.75, 12.8], ["Si", 1.18, 0.73, 10.63], ["Si", 1.17, 3.36, 10.64], ["Si", 2.34, 1.32, 12.79], ["Si", -2.36, -5.39, 17.01], ["Si", -1.17, -7.44, 14.87], ["Si", -1.17, -4.77, 14.88], ["Si", -4.75, -10.84, 4.21], ["Si", -4.73, -5.35, 4.25], ["Si", 1.19, -3.35, 14.88], ["Si", 1.17, -0.76, 14.89], ["Si", -2.35, -6.82, 4.27], ["Si", -2.41, -1.34, 4.2], ["Si", -1.16, -3.4, 2.15], ["Si", -1.15, -0.66, 2.1], ["Si", -11.83, 5.43, 8.53], ["Si", -4.71, -9.5, 8.5], ["Si", -5.93, 0.78, 6.39], ["Si", -5.92, 3.38, 6.38], ["Si", -4.74, 1.3, 8.51], ["Si", -9.46, -5.41, 12.76], ["Si", -3.55, 4.77, 6.38], ["Si", -8.27, -4.78, 10.63], ["Si", -2.36, 5.41, 8.5], ["Si", -7.09, -1.36, 12.74], ["Si", -5.92, -3.36, 10.63], ["Si", -5.93, -0.71, 10.63], ["Si", -4.73, -2.75, 12.77], ["Si", -4.74, 2.75, 12.77], ["Si", -3.55, 0.69, 10.64], ["Si", -3.55, 3.37, 10.64], ["Si", -2.38, 1.35, 12.76], ["Si", -2.37, 6.82, 12.76], ["Si", -1.17, 4.78, 10.63], ["Si", -5.91, -4.77, 14.89], ["Si", 0.0, 5.4, 12.76], ["Si", -4.73, -1.31, 17.01], ["Si", -3.55, -3.36, 14.89], ["Si", -3.55, -0.69, 14.89], ["Si", -2.36, -2.73, 17.01], ["Si", -7.05, -1.36, 4.31], ["Si", -1.22, 0.7, 14.86], ["Si", -1.22, 3.38, 14.92], ["Si", -4.72, -2.68, 4.24], ["Si", -4.73, 2.76, 4.26], ["Si", -3.55, 0.74, 2.11], ["Si", -8.27, -8.85, 6.38], ["Si", -2.37, 1.31, 4.24], ["Si", -7.1, -5.39, 8.51], ["Si", -5.9, -7.44, 6.37], ["Si", -5.91, -4.83, 6.38], ["Si", -4.71, -6.83, 8.5], ["Si", -4.76, -1.32, 8.48], ["Si", -8.28, 4.82, 6.39], ["Si", -13.04, -4.76, 10.62], ["Si", -7.1, 5.42, 8.51], ["Si", -11.83, -1.32, 12.79], ["Si", -10.64, -3.31, 10.65], ["Si", -10.59, -0.69, 10.7], ["Si", -9.44, -2.8, 12.76], ["Si", -9.47, 2.78, 12.76], ["Si", -8.31, 0.72, 10.66], ["Si", -8.29, 3.35, 10.64], ["Si", -7.07, 1.35, 12.79], ["Si", -7.09, 6.82, 12.77], ["Si", -5.92, 4.77, 10.64], ["Si", -5.91, 7.44, 10.64], ["Si", -4.73, 5.41, 12.76], ["Si", -9.47, -1.3, 17.02], ["Si", -8.28, -3.35, 14.89], ["Si", -8.32, -0.71, 14.86], ["Si", -7.1, -2.74, 17.01], ["Si", -7.08, 2.75, 17.03], ["Si", -5.92, 0.71, 14.89], ["Si", -5.91, 3.37, 14.89], ["Si", -4.78, 1.36, 17.06], ["Si", -9.47, 2.75, 4.25], ["Si", -3.55, 4.78, 14.89], ["Si", -3.56, 7.44, 14.89], ["Si", -7.1, 1.32, 4.26], ["Si", -11.81, -5.37, 8.5], ["Si", -10.65, -7.45, 6.38], ["Si", -10.65, -4.81, 6.38], ["Si", -9.46, -6.81, 8.51], ["Si", -9.5, -1.31, 8.47], ["Si", -8.27, -3.44, 6.38], ["Si", -8.26, -0.62, 6.38], ["Si", -7.06, -2.73, 8.47], ["Si", -7.1, 2.75, 8.51], ["Si", -12.97, 0.72, 10.67], ["Si", -1.18, -4.79, 6.38], ["Si", -11.92, 1.41, 12.9], ["Si", -0.01, -1.33, 8.5], ["Si", -10.65, 4.77, 10.64], ["Si", -10.66, 7.46, 10.63], ["Si", -9.48, 5.41, 12.77], ["Si", 2.37, 2.77, 8.51], ["Si", -8.28, 8.86, 10.64], ["Si", -13.0, -0.75, 14.9], ["Si", -7.1, 9.49, 12.78], ["Si", -0.04, -5.43, 12.71], ["Si", -10.55, 0.63, 14.76], ["Si", -10.62, 3.38, 14.87], ["Si", -9.49, 1.3, 16.98], ["Si", -9.46, 6.85, 17.02], ["Si", -8.29, 4.79, 14.9], ["Si", -8.28, 7.45, 14.9], ["Si", -7.1, 5.38, 17.03], ["Si", -7.15, 10.84, 17.05], ["Si", -5.92, 8.88, 14.9], ["Si", -10.61, -0.69, 19.21], ["Si", -9.47, 5.34, 4.27], ["Si", -14.17, -1.29, 8.52], ["Si", -8.36, 0.69, 19.13], ["Si", -13.02, -0.71, 6.4], ["Si", -11.74, -2.69, 8.5], ["Si", -11.83, 2.75, 8.52], ["Si", -10.64, 0.79, 6.38], ["Si", -10.65, 3.37, 6.39], ["Si", -9.46, 1.31, 8.51], ["Si", -9.46, 6.84, 8.51], ["Ti", -2.34, -8.17, 8.5], ["Ti", -1.18, 2.04, 10.64], ["Ti", -2.4, -0.01, 8.5], ["Ti", -3.53, -6.11, 14.89], ["Ti", 0.03, 4.09, 8.49], ["Ti", -1.18, -2.03, 14.88], ["Ti", -2.37, -4.05, 12.78], ["Ti", 0.0, -0.01, 12.75], ["Ti", -5.88, -10.21, 6.36], ["Ti", 2.37, 4.1, 12.75], ["Ti", -3.54, -6.09, 6.38], ["Ti", -4.71, -8.15, 4.25], ["Ti", -1.22, -2.05, 6.38], ["Ti", -2.39, -4.07, 4.27], ["Ti", 1.18, 2.03, 6.38], ["Ti", -0.01, -0.02, 4.23], ["Ti", -3.54, 6.1, 10.63], ["Ti", -4.74, 4.08, 8.51], ["Ti", -5.94, -2.0, 14.88], ["Ti", -7.1, -4.08, 12.76], ["Ti", -3.54, 2.04, 14.92], ["Ti", -4.74, 0.0, 12.76], ["Ti", -1.18, 6.11, 14.9], ["Ti", -2.34, 4.06, 12.77], ["Ti", -8.27, -6.12, 6.38], ["Ti", -4.73, -4.06, 17.02], ["Ti", -7.09, -4.04, 4.25], ["Ti", -3.55, 2.02, 6.38], ["Ti", -4.73, 0.01, 4.26], ["Ti", -5.9, -6.11, 10.62], ["Ti", -7.09, -8.15, 8.51], ["Ti", -3.57, -2.03, 10.63], ["Ti", -4.71, -4.11, 8.53], ["Ti", -10.64, -2.06, 14.89], ["Ti", -11.83, -4.07, 12.76], ["Ti", -8.28, 2.06, 14.9], ["Ti", -5.92, 6.1, 14.9], ["Ti", -7.11, 4.08, 12.77], ["Ti", -8.28, -2.03, 19.15], ["Ti", -4.74, 8.18, 12.77], ["Ti", -7.11, -0.01, 17.01], ["Ti", -8.28, 2.06, 6.38], ["Ti", -4.72, 4.07, 17.02], ["Ti", -5.94, 6.15, 6.37], ["Ti", -7.11, 4.08, 4.26], ["Ti", -8.28, -2.05, 10.6], ["Ti", -9.45, -4.04, 8.51], ["Ti", -5.95, 2.01, 10.65], ["Ti", -7.13, -0.01, 8.51], ["Ti", 1.17, -2.01, 10.64], ["Ti", -0.01, -4.06, 8.51], ["Ti", -8.26, 10.23, 14.91], ["Ti", -9.47, 8.15, 12.76], ["Ti", -10.63, 2.06, 19.13], ["Ti", -11.8, -0.01, 17.01], ["Ti", -13.01, 2.04, 6.39], ["Ti", -9.47, 4.01, 17.02], ["Ti", -10.66, 6.1, 6.4], ["Ti", -7.13, 8.17, 17.04], ["Ti", -12.96, -1.98, 10.66], ["Ti", -10.65, 2.04, 10.64], ["Ti", -11.81, 0.02, 8.51], ["Ti", -8.28, 6.12, 10.64], ["Ti", -9.47, 4.09, 8.51], ["Ni", -1.38, -6.0, 10.71], ["Ni", -3.54, -2.05, 2.09], ["Ni", -5.85, -2.07, 6.43], ["Ni", -9.26, -0.08, 12.71], ["Ni", -10.81, -2.1, 6.37], ["Ni", -14.01, -3.97, 8.5]]}, "run_times": ["relaxations with the learned potential PET-MAD, and not DFT, 4 runs (210 atoms): 31 to 66 s each on 4 vCPUs (AMD EPYC, Intel Xeon).", "PBEsol test for moments, in VASP, 3 runs (210 atoms): 2,101 to 2,762 s each on 32 vCPUs (AMD EPYC, Intel Xeon).", "PBEsol relaxation, in VASP, 4 runs (210 atoms): 601 to 4,957 s each on 32 vCPUs (AMD EPYC, Intel Xeon).", "r²SCAN single point with optical matrix elements, in VASP, 6 runs (210 atoms): 2,737 to 12,107 s each on 32 vCPUs (AMD EPYC, Intel Xeon).", "PBEsol single point with optical matrix elements, in VASP, 6 runs (210 atoms): 1,251 to 5,441 s each on 32 vCPUs (AMD EPYC).", "LDA single point with optical matrix elements, in VASP, 6 runs (210 atoms): 875 to 3,787 s each on 32 vCPUs (AMD EPYC, Intel Xeon)."]}